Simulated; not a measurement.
{"material": "amorphous SiO₂/largely crystalline HfO₂ with an oxide layer of 75% P and 25% La", "family": "dipole layers between amorphous silica and largely crystalline hafnia", "design": {"dopant": "La", "codopant": "P", "share": 75}, "added_cations_1e14_per_cm2": {"La": 1.81, "P": 5.44}, "method": "Learned potentials made this structure. NEP89 quenched the two films, and PET-MAD relaxed them, and then, with every mass set to 25 u, melted the middle of the stack at 5000 K, held it at 3200 K for 4.5 ps, cooled it to 1400 K in 9 ps and then to 100 K, and relaxed it. r²SCAN at 500 eV (PAW, Γ point, dipole correction) then relaxed it for up to 12 steps, towards 0.12 eV/Å. Atoms tagged 0 stayed where the potentials put them, and those tagged 2 moved as one body. The undoped stacks' and crystalline oxides' values were calculated beforehand in the DFT code, with the same PAW files. A threshold shift is the vacuum step of a blank, which is the same stack with a layer of HfO₂, less this stack's. In trials with P alone, no chain of bonds joined the silica to the hafnia in 3 of 16 cells. The shift of such a cell is that of two separate faces with the oxide between them, and not of a bonded gate stack.", "check_against_measurements": "This method missed its check: for six elements, differences between mean shifts were 0.32 V off, where 0.25 was allowed and predicting no change gives 0.44. That supports a large change's direction, and not its size. The other quantities are unchecked. No measured shift was compared for P.", "limits": "There is no silicon channel, gate metal or fixed charge, and the layer was put at the interface by hand. The potentials have no explicit long-range electrostatics. PET-MAD's energies favour large dipoles more than r²SCAN's do, so it probably exaggerates differences between layers. The slab's free faces can set its gap. The melt's height is fixed by an assumed volume for each oxide, which the added thickness mostly repeats.", "note": "This is one small glass. Its step scatters from glass to glass by 0.6 to 1.2 V, depending on the layer, so only the mean of many is a prediction. A state's shares are as the DFT code divides it among the atoms, and another division would give other shares.", "zero_of_the_shifts": "The blank only adds HfO₂ to HfO₂, which should shift nothing, yet its vacuum step lies 0.26 ± 0.05 V from that of the stack with no layer, for an unknown cause. So the zero of these shifts is unsure by about that much, and those from the blank were mostly more negative than the measured ones.", "threshold_shift_of_all_cells_V": {"mean": -0.51, "standard_error": 0.103, "cells": 127, "mean_from_the_stack_with_no_layer": -0.246}, "r2SCAN": {"vacuum_step_hafnia_less_silica_eV": -2.672, "slab_gap_eV": 3.297, "highest_filled_state_shares": {"Si": 0.03, "O": 0.94, "Hf": 0.0, "P": 0.0, "La": 0.02}, "lowest_empty_state_shares": {"Si": 0.0, "O": 0.39, "Hf": 0.61, "P": 0.0, "La": 0.0}, "threshold_shift_V": 0.53, "largest_force_left_eV_per_angstrom": 0.113, "dopants": {"La": {"effective_coordination_number": 4.4, "oxygen_bond_angstrom": 2.332, "share_of_its_oxygens_on_Si": 0.2, "share_of_its_oxygens_on_Hf": 0.2}, "P": {"effective_coordination_number": 3.82, "oxygen_bond_angstrom": 1.532, "share_of_its_oxygens_on_Si": 0.14, "share_of_its_oxygens_on_Hf": 0.5}}, "Si_O_Si_bridges": 45, "oxygens_on_one_Si": 6, "O_O_bonds": 0}, "structure_from_the_learned_potentials": {"cell_angstrom": [10.5, 10.5, 30.0], "elements": "Si Si O O O Si O Si Si O O Si O O Si O O O O O O Si O O Si Si Si Si O O O Si O O O O Si O Si O O O O O Si O O O Si O O Si O Si O O Si O O O Si O Si O O O O O Si O Si O Hf O Hf O O O O O O O O O Hf Hf Hf Hf O O O O O O O Hf Hf Hf O O O O O Hf Hf O O O O Hf O Hf O O O Hf O Hf Hf O Hf O O Hf O O O O Hf Hf Hf O Hf O O O O O Hf O Hf O O O O O O O P O P O O P O O P O O O O O O O La La P P O O", "tags": "11010011101110000100101101000010011000100000001101111100010111110011101111111111112121212122211211222122222122221212212212121221212111212111122211111111111111111111111111", "positions_angstrom": [[0.034, 7.714, 11.636], [5.715, 7.512, 9.437], [6.332, 1.3, 5.121], [2.939, 4.735, 12.459], [5.314, 8.679, 8.329], [4.929, 1.329, 5.975], [4.747, 1.096, 11.976], [7.616, 3.681, 10.444], [0.686, 0.112, 11.844], [9.841, 3.925, 6.848], [8.609, 3.383, 11.774], [8.504, 10.39, 13.061], [0.829, 3.777, 11.341], [1.359, 10.039, 5.368], [8.41, 9.022, 7.315], [3.289, 8.158, 5.548], [5.456, 6.79, 6.344], [6.608, 2.395, 10.588], [3.045, 9.826, 7.561], [9.927, 9.384, 6.886], [4.476, 6.617, 9.942], [8.284, 3.799, 7.31], [2.718, 2.14, 10.361], [9.56, 0.363, 20.632], [10.483, 0.13, 6.013], [9.943, 6.592, 14.066], [7.74, 1.018, 5.896], [6.879, 6.454, 7.039], [4.402, 2.863, 6.055], [0.426, 1.409, 6.883], [0.283, 1.227, 10.75], [3.821, 6.833, 6.327], [3.861, 0.31, 5.285], [5.805, 3.095, 13.058], [8.119, 0.748, 16.427], [8.003, 7.577, 6.71], [0.567, 2.962, 7.274], [3.082, 6.84, 7.806], [1.113, 2.553, 10.33], [7.867, 2.301, 6.882], [8.279, 9.181, 8.907], [9.19, 0.723, 5.142], [6.716, 6.516, 8.658], [3.444, 5.372, 5.701], [4.472, 10.071, 8.334], [1.948, 3.514, 6.7], [9.396, 5.558, 12.95], [4.02, 10.394, 9.859], [2.856, 9.693, 5.931], [10.138, 7.948, 13.213], [7.161, 5.109, 11.196], [3.449, 5.794, 8.986], [6.571, 8.162, 10.621], [8.077, 4.752, 12.538], [8.104, 3.951, 8.902], [0.556, 2.949, 8.893], [3.469, 4.04, 6.65], [0.646, 9.137, 11.184], [7.447, 10.14, 6.677], [10.098, 0.323, 13.07], [6.191, 1.892, 12.124], [1.186, 6.096, 16.96], [1.813, 5.09, 11.419], [1.076, 6.515, 11.629], [3.98, 4.497, 8.156], [5.157, 0.792, 7.509], [2.254, 5.249, 9.856], [8.366, 9.584, 11.671], [3.451, 0.845, 11.044], [7.414, 4.981, 6.614], [8.125, 8.583, 10.432], [9.252, 7.427, 10.663], [5.74, 3.851, 19.558], [7.578, 2.616, 19.161], [7.56, 1.229, 20.632], [2.378, 4.281, 15.667], [0.622, 8.079, 19.032], [6.124, 6.936, 18.163], [5.552, 0.065, 20.429], [6.006, 7.812, 20.944], [9.037, 6.784, 15.36], [6.89, 8.962, 16.672], [2.399, 9.657, 24.87], [4.581, 5.119, 20.398], [2.396, 2.973, 23.345], [9.078, 4.072, 19.584], [5.896, 8.222, 23.35], [7.84, 6.82, 20.761], [4.147, 6.818, 22.864], [5.846, 2.582, 21.181], [9.398, 9.653, 24.875], [7.646, 9.34, 23.058], [2.396, 1.596, 24.817], [9.469, 8.168, 21.172], [0.973, 0.856, 15.97], [4.149, 0.307, 24.442], [2.345, 7.412, 17.958], [8.175, 6.899, 17.104], [2.397, 6.847, 24.82], [0.647, 9.34, 23.054], [0.65, 6.819, 22.863], [7.333, 0.992, 12.896], [0.647, 4.09, 23.052], [5.897, 2.973, 23.345], [7.648, 0.306, 24.443], [2.394, 4.405, 24.871], [7.645, 6.82, 22.864], [2.403, 7.989, 21.351], [4.146, 1.569, 22.861], [7.647, 5.556, 24.443], [0.649, 1.568, 22.859], [9.397, 2.972, 23.344], [9.3, 2.8, 21.248], [5.898, 4.401, 24.874], [7.649, 10.247, 19.172], [4.146, 5.557, 24.445], [7.648, 1.568, 22.86], [5.892, 9.185, 18.855], [0.648, 5.556, 24.442], [9.397, 6.843, 24.817], [0.707, 1.682, 20.652], [4.147, 4.091, 23.056], [7.26, 5.009, 20.235], [9.397, 8.222, 23.349], [2.222, 0.338, 20.498], [4.15, 9.343, 23.053], [9.397, 1.592, 24.813], [9.723, 5.645, 20.64], [2.398, 8.223, 23.347], [3.897, 1.269, 20.82], [0.648, 0.307, 24.441], [3.976, 6.608, 16.86], [4.043, 6.964, 20.684], [2.298, 6.207, 19.604], [5.896, 9.651, 24.879], [4.013, 8.23, 19.067], [9.398, 4.403, 24.872], [2.412, 2.754, 21.231], [9.533, 9.385, 19.241], [0.114, 2.855, 18.999], [0.756, 6.971, 20.717], [5.898, 1.591, 24.812], [7.648, 4.091, 23.055], [5.894, 6.842, 24.82], [2.032, 9.225, 16.974], [2.638, 1.016, 17.81], [4.379, 2.073, 16.283], [0.383, 0.228, 18.275], [6.146, 5.925, 14.299], [6.354, 7.203, 13.629], [5.331, 6.042, 17.171], [8.246, 9.634, 14.555], [9.244, 9.007, 16.913], [1.485, 0.12, 17.178], [7.276, 4.872, 13.989], [4.417, 2.198, 18.888], [4.177, 1.369, 17.555], [0.933, 6.048, 14.517], [10.4, 4.211, 15.815], [6.44, 6.163, 15.994], [5.356, 4.606, 17.643], [8.718, 5.161, 17.883], [4.936, 0.051, 17.72], [8.236, 7.763, 19.012], [9.789, 2.316, 16.814], [3.762, 3.301, 13.965], [1.141, 5.11, 15.76], [8.105, 9.762, 16.122], [4.822, 5.266, 14.485], [2.302, 0.326, 12.124]]}, "structure_after_r2SCAN": {"cell_angstrom": [10.5, 10.5, 30.0], "elements": "Si Si O O O Si O Si Si O O Si O O Si O O O O O O Si O O Si Si Si Si O O O Si O O O O Si O Si O O O O O Si O O O Si O O Si O Si O O Si O O O Si O Si O O O O O Si O Si O Hf O Hf O O O O O O O O O Hf Hf Hf Hf O O O O O O O Hf Hf Hf O O O O O Hf Hf O O O O Hf O Hf O O O Hf O Hf Hf O Hf O O Hf O O O O Hf Hf Hf O Hf O O O O O Hf O Hf O O O O O O O P O P O O P O O P O O O O O O O La La P P O O", "tags": "11010011101110000100101101000010011000100000001101111100010111110011101111111111112121212122211211222122222122221212212212121221212111212111122211111111111111111111111111", "positions_angstrom": [[0.044, 7.798, 11.509], [5.707, 7.509, 9.43], [6.332, 1.3, 5.121], [2.959, 4.884, 12.366], [5.314, 8.679, 8.329], [4.929, 1.329, 5.975], [4.741, 1.278, 11.987], [7.641, 3.788, 10.446], [0.724, 0.147, 11.764], [9.841, 3.925, 6.848], [8.648, 3.499, 11.772], [8.533, 10.5, 12.948], [0.845, 3.837, 11.34], [1.359, 10.039, 5.368], [8.41, 9.022, 7.315], [3.289, 8.158, 5.548], [5.456, 6.79, 6.344], [6.582, 2.561, 10.599], [3.045, 9.826, 7.561], [9.927, 9.384, 6.886], [4.476, 6.599, 9.941], [8.284, 3.799, 7.31], [2.737, 2.208, 10.357], [9.738, 0.918, 20.446], [10.483, 0.13, 6.013], [10.068, 6.764, 13.996], [7.74, 1.018, 5.896], [6.879, 6.454, 7.039], [4.402, 2.863, 6.055], [0.426, 1.409, 6.883], [0.3, 1.297, 10.735], [3.821, 6.833, 6.327], [3.861, 0.31, 5.285], [5.934, 3.231, 13.104], [8.207, 1.131, 16.18], [8.003, 7.577, 6.71], [0.567, 2.962, 7.274], [3.082, 6.84, 7.806], [1.136, 2.613, 10.326], [7.867, 2.301, 6.882], [8.279, 9.181, 8.907], [9.19, 0.723, 5.142], [6.716, 6.516, 8.658], [3.444, 5.372, 5.701], [4.472, 10.071, 8.334], [1.948, 3.514, 6.7], [9.549, 5.588, 13.008], [4.073, 10.455, 9.866], [2.856, 9.693, 5.931], [10.162, 8.073, 13.078], [7.264, 5.261, 11.158], [3.452, 5.794, 8.971], [6.548, 8.174, 10.618], [8.181, 4.91, 12.494], [8.104, 3.951, 8.902], [0.556, 2.949, 8.893], [3.469, 4.04, 6.65], [0.642, 9.211, 11.025], [7.447, 10.14, 6.677], [10.137, 0.356, 12.991], [6.205, 2.029, 12.122], [1.374, 6.59, 16.868], [1.8, 5.166, 11.344], [1.081, 6.601, 11.528], [3.98, 4.497, 8.156], [5.157, 0.792, 7.509], [2.207, 5.265, 9.779], [8.356, 9.654, 11.6], [3.484, 0.918, 11.03], [7.414, 4.981, 6.614], [8.091, 8.602, 10.415], [9.217, 7.445, 10.64], [5.926, 4.402, 19.378], [7.778, 3.139, 18.992], [7.719, 1.758, 20.461], [2.641, 4.749, 15.69], [0.779, 8.61, 18.862], [6.252, 7.334, 18.046], [5.769, 0.608, 20.326], [6.181, 8.359, 20.763], [9.194, 7.046, 15.295], [6.981, 9.389, 16.626], [2.58, 10.232, 24.702], [4.764, 5.652, 20.23], [2.578, 3.548, 23.177], [9.271, 4.6, 19.446], [6.077, 8.797, 23.182], [8.024, 7.334, 20.606], [4.328, 7.394, 22.696], [6.016, 3.145, 21.008], [9.579, 10.228, 24.707], [7.827, 9.916, 22.89], [2.577, 2.172, 24.649], [9.64, 8.724, 21.003], [1.12, 1.378, 15.782], [4.33, 0.883, 24.274], [2.519, 7.956, 17.792], [8.275, 7.356, 16.965], [2.578, 7.422, 24.652], [0.828, 9.915, 22.887], [0.831, 7.395, 22.696], [7.378, 1.111, 12.802], [0.828, 4.666, 22.884], [6.078, 3.549, 23.177], [7.829, 0.881, 24.275], [2.576, 4.98, 24.703], [7.826, 7.396, 22.696], [2.58, 8.552, 21.187], [4.327, 2.144, 22.693], [7.828, 6.132, 24.276], [0.83, 2.144, 22.691], [9.578, 3.548, 23.176], [9.501, 3.364, 21.105], [6.079, 4.977, 24.706], [7.822, 10.798, 18.997], [4.328, 6.132, 24.278], [7.829, 2.144, 22.692], [6.103, 9.648, 18.744], [0.829, 6.131, 24.274], [9.578, 7.419, 24.65], [0.894, 2.233, 20.484], [4.328, 4.666, 22.889], [7.441, 5.519, 20.117], [9.578, 8.798, 23.181], [2.415, 0.898, 20.326], [4.331, 9.918, 22.885], [9.578, 2.168, 24.645], [9.9, 6.203, 20.472], [2.579, 8.798, 23.18], [4.095, 1.811, 20.657], [0.829, 0.883, 24.273], [4.122, 7.116, 16.7], [4.209, 7.494, 20.515], [2.476, 6.756, 19.46], [6.078, 10.226, 24.711], [4.189, 8.742, 18.902], [9.579, 4.978, 24.704], [2.592, 3.31, 21.069], [9.686, 9.906, 19.084], [0.279, 3.37, 18.846], [0.939, 7.524, 20.547], [6.079, 2.166, 24.644], [7.829, 4.666, 22.887], [6.075, 7.417, 24.652], [2.194, 9.748, 16.79], [2.799, 1.537, 17.618], [4.631, 2.506, 16.154], [0.53, 0.736, 18.072], [6.276, 6.336, 14.114], [6.636, 7.581, 13.452], [5.454, 6.501, 17.009], [8.261, 9.821, 14.466], [9.355, 9.428, 16.766], [1.646, 0.645, 16.983], [7.316, 5.183, 13.891], [4.586, 2.705, 18.741], [4.358, 1.841, 17.431], [1.104, 6.361, 14.446], [10.662, 4.593, 15.866], [6.547, 6.616, 15.834], [5.445, 5.052, 17.451], [8.827, 5.655, 17.77], [5.08, 0.52, 17.654], [8.324, 8.305, 18.873], [9.823, 2.726, 16.695], [3.915, 3.669, 13.939], [1.374, 5.523, 15.741], [8.188, 10.137, 15.984], [4.904, 5.784, 14.239], [2.333, 0.328, 12.064]]}, "run_times": ["melt and quench of 2 cells with the learned potential PET-MAD, 64 runs (170 atoms): 2,454 to 5,757 s each on 4 vCPUs (AMD EPYC, Intel Xeon).", "r²SCAN relaxation, 128 runs (170 atoms): 108 to 1,222 s each on 16 vCPUs (AMD EPYC, Intel Xeon).", "HSE06 single point, 4 runs (170 atoms): 408 to 921 s each on 16 vCPUs (AMD EPYC, Intel Xeon)."]}